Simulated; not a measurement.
{"formula": "Sr3SnSe4", "space_group": "P4/mmm", "property": "Seebeck coefficient against doping and temperature", "of": {"carriers": "electrons"}, "method": {"name": "Boltzmann equation at a constant relaxation time, on r²SCAN's bands with spin–orbit coupling and without rVV10", "program": "The DFT code and BoltzTraP2 26.3.1", "known_error": "In our tests on 18 doped crystals with gaps under 1 eV in r²SCAN, it missed 76 measured coefficients by 24 μV/K in the median, and nine in ten by under 100. Our checks add no k-points between the lines that a note describes, so a value can occasionally be off by several times what they show, above all where many bands cross near an edge, as in a supercell."}, "notes": ["Each mass is that of one parabolic band with as many electrons and the same conductivity or Seebeck coefficient. Those are of the electrons alone, and count the undoped crystal's own among them.", "While one sign of carrier conducts, the coefficient depends on how the relaxation time changes with energy, and not on its length. The second set of values has scattering in proportion to the density of states, which in doped crystals missed measurements by more, nearly always falling short, and sometimes had the wrong sign.", "Doping only moves the Fermi level in the static crystal's bands, which is crude at 10²¹ per cm³. Phonon drag and polarons are left out, and whether the crystal can be so doped or so heated isn't calculated."], "caution": "Some of these results are doubtful; see the notes after them.", "structure": {"cell": {"a": 4.371, "c": 12.399}, "sites": [["Sr", "1a", 0, 0, 0], ["Sr", "2h", 0.5, 0.5, 0.2531], ["Sn", "1b", 0, 0, 0.5], ["Se", "1c", 0.5, 0.5, 0], ["Se", "1d", 0.5, 0.5, 0.5], ["Se", "2g", 0, 0, 0.2532]], "relaxed_in": "r²SCAN+rVV10", "starting_structure": "a calculated one, made by putting other elements into a structure from the Materials Project or the Crystallography Open Database and relaxing it with the learned potential PET-OMat"}, "values": {"net_doping_per_cm3": [1e+18, 1e+19, 1e+20, 1e+21], "seebeck_coefficient_microvolt_per_K": {"300 K": [-417, -221, -55, null], "600 K": [-485, -289, -108, null], "900 K": [-345, -336, -156, null]}, "seebeck_coefficient_with_scattering_by_density_of_states_microvolt_per_K": {"300 K": [-392, -200, -36, null], "600 K": [-458, -262, -75, null], "900 K": [-298, -296, -108, null]}, "seebeck_coefficient_by_axis_microvolt_per_K": {"a": {"300 K": [-417, -221, -55, null], "600 K": [-485, -289, -108, null], "900 K": [-345, -336, -156, null]}, "c": {"300 K": [-343, -148, -14, null], "600 K": [-413, -217, -44, null], "900 K": [-298, -261, null, null]}}, "conductivity_over_relaxation_time_1e18_per_ohm_m_s": {"300 K": [0.16, 1.6, 13, null], "600 K": [0.14, 1.4, 12, null], "900 K": [0.18, 1.2, 11, null]}, "conductivity_over_relaxation_time_by_axis_1e18_per_ohm_m_s": {"a": {"300 K": [0.24, 2.4, 19, null], "600 K": [0.21, 2.1, 18, null], "900 K": [0.26, 1.9, 17, null]}, "c": {"300 K": [0.0012, 0.0098, 0.028, null], "600 K": [0.0006, 0.0054, 0.025, null], "900 K": [0.00052, 0.0035, 0.02, null]}}, "undoped_seebeck_coefficient_microvolt_per_K": {"600 K": 37, "900 K": 17}, "undoped_seebeck_coefficient_with_scattering_by_density_of_states_microvolt_per_K": {"600 K": 76, "900 K": 54}, "undoped_seebeck_coefficient_by_axis_microvolt_per_K": {"a": {"600 K": 37, "900 K": 17}, "c": {"600 K": -44, "900 K": 12}}, "undoped_conductivity_over_relaxation_time_1e18_per_ohm_m_s": {"600 K": 0.0075, "900 K": 0.13}, "undoped_conductivity_over_relaxation_time_by_axis_1e18_per_ohm_m_s": {"a": {"600 K": 0.011, "900 K": 0.19}, "c": {"600 K": 2.8e-05, "900 K": 0.00035}}, "undoped_carriers_of_each_sign_per_cm3": {"600 K": 2.5e+16, "900 K": 4.8e+17}, "fermi_level_above_the_conduction_band_bottom_eV": {"300 K": [-0.07, 0.0, 0.13, null], "600 K": [-0.18, -0.06, 0.12, null], "900 K": [-0.3, -0.13, 0.09, null]}, "conductivity_mass_in_electron_masses": {"300 K": [0.17, 0.18, 0.22, null], "600 K": [0.2, 0.2, 0.23, null], "900 K": [0.22, 0.23, 0.25, null]}, "seebeck_mass_in_electron_masses": {"300 K": [0.55, 0.53, 0.4, null], "600 K": [0.47, 0.47, 0.43, null], "900 K": [0.46, 0.46, 0.46, null]}, "highest_power_factor_over_relaxation_time_1e10_W_per_m_K2_s": {"300 K": 8.4, "600 K": 22, "900 K": 47}, "doping_at_that_power_factor_per_cm3": {"300 K": 2e+19, "600 K": 8e+20, "900 K": 9e+20}, "seebeck_coefficient_at_that_power_factor_microvolt_per_K": {"300 K": -167, "600 K": -57, "900 K": -80}, "with_a_coefficient_of_at_least_100_microvolt_per_K": {"highest_power_factor_over_relaxation_time_1e10_W_per_m_K2_s": {"600 K": 16, "900 K": 29}, "doping_at_that_power_factor_per_cm3": {"600 K": 4e+19, "900 K": 3e+20}, "seebeck_coefficient_at_that_power_factor_microvolt_per_K": {"600 K": -169, "900 K": -100}}, "gap_of_these_bands_eV": 0.74}, "ground_state": {"method": "r²SCAN+rVV10", "program": "dft", "energy_above_hull_meV_per_atom": 23, "magnetic_order": "none"}, "notes_on_the_results": {"notes": ["The undoped crystal's own electrons and holes change the coefficient by 10 μV/K or more up to 10¹⁸ per cm³ at 900 K, and the second set's often at heavier doping and lower temperature too. Those values hang on the gap, and on giving electrons and holes the same relaxation time. r²SCAN usually makes a gap too narrow. HSE06 gives these bands a gap of 0.96 eV.", "The bands have a gap of 0.74 eV, against a gap of 0.80 eV without spin–orbit coupling.", "The sums count the calculated bands' states within 1.2 eV of the band edges, with BoltzTraP2's limit on the Fermi function's argument (fd._FD_XMAX) set to 60. For the second set, our script finds the mean squared velocity at each energy in bins of 0.005 meV, on up to eight randomly shifted k-meshes.", "BoltzTraP2 interpolated the bands from 361 k-points that symmetry leaves distinct, and misses further points near the edges by about 1 meV. The crystal's lattice planes lie up to 12.4 Å apart, so each k-point near a band edge was put on a line of 16 across the zone, at right angles to those planes. As a check, the sums were repeated with lines of half as many, and with a Fourier series that is smoother from one line to the next, each time with other random shifts. That changes the given tables of Seebeck coefficients and conductivities by 4% or less, with a coefficient's size taken as at least 86 μV/K and at most 500. Any that it changes by over 5%, or doesn't give, is null, as is an axis's coefficient wherever its conductivity is. So is any mass or power factor that rests on one, or itself changes by over 10%, or whose best doping isn't settled.", "The undoped values hang on the gap, and the coefficient above all on the assumption that electrons and holes have the same relaxation time. At 600 K they hold only for a perfect crystal, since a real one's defects can outnumber so few carriers. At 300 K so few carriers cross the gap that they aren't given.", "A Seebeck coefficient is also null where the Fermi level would lie over 0.5 eV beyond the gap, which wasn't calculated.", "The values without an axis are for grains of all orientations side by side. It can conduct under 5% as well along c as it does at best, so the coefficient there is of little use, and a few carriers of the other sign can set it.", "The highest power factor is sought among the dopings of 10¹⁷ to 10²¹ per cm³ that give the coefficient the carriers' own sign, and leave the Fermi level within 0.5 eV of the gap. At 600 and 900 K it is still rising at one of those limits. At 600 and 900 K its coefficient is under 100 μV/K in size, so the carriers' own conduction of heat would leave a poor thermoelectric.", "The remaining notes are on the crystal's structure and ground state.", "At its size, the gap in r²SCAN+rVV10 is typically 20 to 40% too narrow, by our tests, and can be under half the real one."]}, "run_times": {"this_property": ["r²SCAN single point, 2 runs (8 atoms): 6 s (36 k-points) and 9 s (144 k-points) on 4 vCPUs (AMD EPYC).", "r²SCAN single point with band energies, 2 runs (8 atoms, 100 k-points): 9 s (bands at 16 k-points) and 17 s (bands at 69 k-points) on 4 vCPUs (AMD EPYC).", "r²SCAN+SOC single point with band energies, 4 runs (8 atoms, 100 k-points): from 8 s (bands at 26 k-points) to 38 s (bands at 86 k-points) on 16 vCPUs (Intel Xeon), summing to 83 s.", "r²SCAN+SOC single point with band energies (8 atoms, 100 k-points, bands at 160 k-points): 3.7 min on 4 vCPUs (Intel Xeon).", "BoltzTraP2, band interpolation and Boltzmann transport, 3 runs (8 atoms, 3 bands): from 9 s (246 irreducible k-points) to 11 s (361 irreducible k-points) on 4 vCPUs (AMD EPYC), summing to 29 s.", "Together these used 42 vCPU-minutes."]}}